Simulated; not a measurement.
{"formula": "Mg2Ag7In2", "space_group": "Imm2", "property": "electric field gradients and quadrupole couplings", "method": {"name": "r²SCAN", "program": "dft", "known_error": "In our tests on 74 crystals, 83 quadrupole couplings of various elements lay typically 10% from the measured ones, and within 25% four times in five, though small ones can be far off."}, "notes": ["The gradients are for atoms at rest. Vzz is the tensor's principal value of largest size. A coupling is the size of eQVzz/h, for the isotope's tabulated quadrupole moment Q (Stone, IAEA, INDC(NDS)-0833, 2021). A site's number counts its element's sites in the structure's order.", "Spin–orbit coupling is left out, which can move the gradients at and beside In. In our tests it moved some heavy elements' by next to nothing, and Bi's in Bi₂Se₃ by over half."], "caution": "The crystal's structure or ground state is in some doubt; see the notes after the results.", "values": {"sites": {"Mg1": {"Vzz_1e21_V_per_m2": 0.75, "asymmetry": 0.66, "isotope": "25Mg", "quadrupole_coupling_size_MHz": 3.6, "highest_NQR_line_MHz": 1.01}, "Mg2": {"Vzz_1e21_V_per_m2": -0.48, "asymmetry": 0.44, "isotope": "25Mg", "quadrupole_coupling_size_MHz": 2.32, "highest_NQR_line_MHz": 0.671}, "Ag1": {"Vzz_1e21_V_per_m2": 4.2, "asymmetry": 0.53}, "Ag2": {"Vzz_1e21_V_per_m2": 3.99, "asymmetry": 0.44}, "Ag3": {"Vzz_1e21_V_per_m2": -4.79, "asymmetry": 0.03}, "Ag4": {"Vzz_1e21_V_per_m2": 7.03, "asymmetry": 0.35}, "In": {"Vzz_1e21_V_per_m2": 8.27, "asymmetry": 0.43, "Vzz_axis": "towards a neighbouring Ag", "isotope": "115In", "quadrupole_coupling_size_MHz": 154, "highest_NQR_line_MHz": 25.3}}}, "structure": {"cell": {"a": 4.601, "b": 11.737, "c": 7.771}, "sites": [["Mg", "2a", 0, 0, 0], ["Mg", "2b", 0, 0.5, 0.0902], ["Ag", "2a", 0, 0, 0.3695], ["Ag", "4d", 0, 0.1302, 0.684], ["Ag", "4d", 0, 0.3775, 0.7533], ["Ag", "4d", 0, 0.3533, 0.3985], ["In", "4d", 0, 0.2421, 0.0687]], "relaxed_in": "r²SCAN", "starting_structure": "a calculated one from the Alexandria database"}, "ground_state": {"method": "r²SCAN", "program": "dft", "energy_above_hull_meV_per_atom": 57, "magnetic_order": "none"}, "notes_on_the_results": {"notes": ["By Löwdin's projections, In's p orbital along the axis of Vzz holds 0.90 electrons, and the two across it 1.04 each on average. These counts move charge from anions to cations, so they compare only between sites with like neighbours, and to about 0.03 electron. In our tests an imbalance of under 0.2 electron followed the gradient poorly.", "At Mg1, Mg2, Ag1, Ag2, Ag3 and Ag4, a coarser mesh of k-points may change the gradient by up to a quarter, or by 0.04 × 10²¹ V/m² where it is small.", "The remaining notes are on the crystal's structure and ground state.", "The crystal's relaxation moved far from the starting structure."]}, "run_times": {"this_property": ["r²SCAN single point with electric field gradients, 2 runs (11 atoms): 13 s (540 k-points) and 17 s (864 k-points) on 16 vCPUs (AMD EPYC).", "r²SCAN single point (11 atoms, 540 k-points): 16 s on 16 vCPUs (AMD EPYC).", "Together these used 12 vCPU-minutes."]}}